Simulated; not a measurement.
{"formula": "ZrPdIn", "space_group": "P6_3/mmc", "property": "relaxed structure and formation energy", "method": {"name": "r²SCAN", "program": "dft", "known_error": "On alloys and other crystals with few anions or none in our tests, it missed measured formation enthalpies by 0.05 eV per atom and volumes by 1.5% on average. Its competing phases and elements may have used any of our builds. Put on one zero, their energies agreed within 0.13 meV per atom in nine of ten, but about one magnetic run in fifty ended in another state."}, "notes": ["A learned potential took the relaxation's first steps, and DFT finished it. No distortion of lower symmetry was looked for, except any that an order of spins or orbitals brings, so the crystal may be unstable against one.", "The hull is built from a list of measured and predicted phases of these elements, in the same method. Most of those were relaxed by a learned potential and then loosely by DFT, which in a few left the potential's cell as it was.", "In our tests the cohesive energies of 22 transition metals missed by 0.4 eV per atom on average, and a compound carries its elements' errors in proportion.", "The states at the Fermi level are averaged over about 0.1 eV.", "The formation energy is relative to ω-Zr (lower in r²SCAN than its usual form), fcc Pd (ferromagnetic in r²SCAN, unlike the real metal; the moments lower that metal by about 10 meV per Pd atom) and tetragonal In."], "values": {"formation_energy_eV_per_atom": -0.649, "energy_above_hull_meV_per_atom": 34, "cohesive_energy_eV_per_atom": 4.71, "band_gap_eV": 0.0, "states_at_fermi_level_per_eV_per_atom": 0.5, "unenhanced_sommerfeld_coefficient_mJ_per_K2_per_mol_of_atoms": 1.18, "density_g_per_cm3": 9.12, "volume_Å3_per_atom": 18.97, "magnetic_order": "none", "dimensions_of_bonding": 3, "is_polar": false, "nearest_neighbours_Å": {"Pd–In": 2.74, "Zr–Zr": 2.91}, "neighbours": {"Zr": "2 Zr at 2.91 Å, 6 Pd at 3.11 Å and 6 In at 3.11 Å", "Pd": "5 In (3 at 2.74 and 2 at 2.91 Å) and 6 Zr at 3.11 Å", "In": "5 Pd (3 at 2.74 and 2 at 2.91 Å) and 6 Zr at 3.11 Å"}, "shortest_distances_of_other_pairs_Å": {"Pd–Pd": 4.0, "In–In": 4.0}, "lowest_mixture_of_other_formulas": [{"formula": "Zr2Pd2In", "space_group": "P4_2/mnm", "share_of_atoms": 0.417, "formation_energy_eV_per_atom": -0.726, "structure_is_from": "the Materials Project"}, {"formula": "Pd2ZrIn", "space_group": "Fm-3m", "share_of_atoms": 0.333, "formation_energy_eV_per_atom": -0.752, "structure_is_from": "the Materials Project"}, {"formula": "ZrIn2", "space_group": "I4_1/amd", "share_of_atoms": 0.25, "formation_energy_eV_per_atom": -0.4, "structure_is_from": "the Materials Project"}], "energy_above_that_mixture_meV_per_atom": 4}, "structure": {"cell": {"a": 4.752, "c": 5.821}, "sites": [["Zr", "2a", 0, 0, 0], ["Pd", "2c", "1/3", "2/3", 0.25], ["In", "2d", "1/3", "2/3", 0.75]], "relaxed_in": "r²SCAN", "before_relaxation": {"source": "a calculated one from the Alexandria database", "space_group": "P6_3/mmc", "cell": {"a": 4.8, "c": 5.795}, "sites": [["Zr", "2a", 0, 0, 0], ["Pd", "2c", "1/3", "2/3", 0.25], ["In", "2d", "1/3", "2/3", 0.75]]}}, "notes_on_the_results": {"notes": ["The crystal lies 34 meV per atom above another structure of this formula, one from our own calculations in space group P-62c. That structure has a formation energy of −0.683 eV per atom and 19.4 Å³ per atom, and is listed with 18 atoms in its primitive cell. On its own mesh of k-points, that structure's gap is zero in r²SCAN.", "No lower state came from starting with parallel or opposed spins."]}, "run_times": {"relaxation_and_ground_state": ["The learned potential PET-MAD, first guess at the structure, which DFT may not use (6 atoms): 16 s on 4 vCPUs (AMD EPYC).", "r²SCAN single point, 8 runs: from 9 s (6 atoms, 100 k-points, spin-polarised) to 19 s (12 atoms, 192 k-points, spin-polarised, light settings) on 4 vCPUs, summing to 91 s.", "r²SCAN single point, 3 runs (12 atoms, 192 k-points, spin-polarised, light settings): 9 to 13 s each on 16 vCPUs (AMD EPYC), summing to 33 s.", "r²SCAN relaxation (6 atoms, 384 k-points, 6 steps): 8 s on 4 vCPUs (AMD EPYC).", "r²SCAN relaxation (6 atoms, 1,089 k-points, 4 steps): 7 s on 16 vCPUs (AMD EPYC).", "r²SCAN single point with band energies (6 atoms, 448 k-points, bands at 162 k-points): 11 s on 4 vCPUs (AMD EPYC).", "Together these used 19 vCPU-minutes."]}}